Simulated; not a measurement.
{"formula": "Sr3Ga2Ge4", "space_group": "C2/m", "property": "Bader charges", "method": {"name": "r²SCAN, with Bader's analysis of the density", "program": "our DFT code", "known_error": "In our tests on over 100 crystals, our DFT code's and VASP's mean charges of an element differed by 0.01 e in the median, and by about 0.3 e at most, in perchlorates, where our DFT code's match a calculation with all the electrons."}, "notes": ["Sites are numbered by element in the order of the structure's list, and are given only where an element's atoms differ by 0.05 e or more.", "A Bader charge is not an oxidation state: in a salt it's usually smaller, and in an alloy it also counts how the atoms share the space.", "Our own script averages the atoms' charges, and gives any maximum of the density on a bond between two like atoms of a non-metal or metalloid to those atoms.", "Electrons between the atoms, as in an electride, count as an atom's unless the density has a maximum there."], "caution": "The crystal's structure or ground state is in some doubt; see the notes after the results.", "structure": {"cell": {"a": 12.271, "b": 4.199, "c": 8.788, "beta": 92.03}, "sites": [["Sr", "2a", 0, 0, 0], ["Sr", "4i", 0.3348, 0, 0.3346], ["Ga", "4i", 0.4132, 0, 0.7459], ["Ge", "4i", 0.0778, 0, 0.4091], ["Ge", "4i", 0.2516, 0, 0.916]], "relaxed_in": "r²SCAN", "starting_structure": "a calculated one from the Alexandria database"}, "values": {"mean_charges_e": {"Sr": 1.34, "Ga": -0.38, "Ge": -0.82}, "charges_of_unlike_sites_e": {"Ge1": -0.88, "Ge2": -0.76}, "mean_basin_volumes_Å3": {"Sr": 20.3, "Ga": 24.8, "Ge": 28.9}}, "ground_state": {"method": "r²SCAN", "program": "our DFT code", "energy_above_hull_meV_per_atom": 27, "magnetic_order": "none"}, "notes_on_the_results": {"notes": ["The remaining notes are on the crystal's structure and ground state.", "The crystal's relaxation moved far from the starting structure."]}, "run_times": {"this_property": ["Our DFT code, r²SCAN single point with Bader charges (9 atoms, 384 k-points): 25 s on 16 vCPUs (Intel Xeon)."]}}